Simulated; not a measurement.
{"formula": "CaInSb", "space_group": "Cmcm", "property": "Bader charges", "method": {"name": "r²SCAN+rVV10, with Bader's analysis of the density", "program": "our DFT code", "known_error": "In our tests on over 100 crystals, our DFT code's and VASP's mean charges of an element differed by 0.01 e in the median, and by about 0.3 e at most, in perchlorates, where our DFT code's match a calculation with all the electrons."}, "notes": ["A Bader charge is not an oxidation state: in a salt it's usually smaller, and in an alloy it also counts how the atoms share the space.", "Our own script averages the atoms' charges, and gives any maximum of the density on a bond between two like atoms of a non-metal or metalloid to those atoms.", "Electrons between the atoms, as in an electride, count as an atom's unless the density has a maximum there.", "The values leave out spin–orbit coupling."], "values": {"mean_charges_e": {"Ca": 1.42, "In": 0.02, "Sb": -1.44}, "mean_basin_volumes_Å3": {"Ca": 15.6, "In": 29.3, "Sb": 47.2}}, "structure": {"cell": {"a": 4.26, "b": 17.456, "c": 4.955}, "sites": [["Ca", "4c", 0, 0.1674, 0.25], ["In", "4c", 0, 0.9627, 0.25], ["Sb", "4c", 0, 0.349, 0.25]], "relaxed_in": "r²SCAN+rVV10", "starting_structure": "a calculated one from the Alexandria database"}, "ground_state": {"method": "r²SCAN+rVV10", "program": "our DFT code", "energy_above_hull_meV_per_atom": 0, "magnetic_order": "none"}, "run_times": {"this_property": ["Our DFT code, r²SCAN+rVV10 single point with Bader charges (6 atoms, 450 k-points): 24 s on 4 vCPUs (AMD EPYC)."]}}